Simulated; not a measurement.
{"material": "amorphous Sc₀.₈Sm₀.₂O₀.₉₁N₀.₃₉ on 4H-SiC", "family": "amorphous insulators on GaN and silicon carbide", "design": {"channel": "4H-SiC", "host": "Sc", "guest": "Sm", "share": 0.2, "nitrogen": 0.3}, "what": "one cell of amorphous Sc₀.₈Sm₀.₂O₀.₉₁N₀.₃₉", "formula": "Sc37Sm9N18O42", "method": "Quenched from the melt with the learned potential PET-MAD, which also gave the vibrations, and relaxed with its cell in r²SCAN (our DFT code). The gap with vibrations is from one snapshot, so its difference from the gap at rest is noisy. A gap is at Γ. It passes over one filled level for every 20 anions, and up to as many empty ones that are spread over fewer than ten atoms. The optical permittivity is from r²SCAN in VASP.", "check_against_measurements": {"summary": "Barriers for holes were compared with 18 photoemission values from three groups, mostly of simple oxides on GaN. A change of insulator within one group's values was 0.63 eV off, against 1.03 eV for predicting no change, but among the metal oxides alone it was hardly better than predicting no change. Barriers for electrons failed the same check (1.6 eV off, no better than no change), and oxynitrides, the interface's own dipole and the other properties are unchecked.", "properties": {"barrier for holes": {"bar": "missed, with an error in a change of 0.63 eV, where 0.5 was allowed and predicting no change gives 1.03", "least_change_taken_as_resolved": "0.65 eV"}}, "failed": {"barrier for electrons": "an error in a change of 1.63 eV, against a bar of 0.50 and 1.60 for predicting no change"}}, "known_limit": "Against 12 measured cases on GaN and SiC, ten of this method's conduction edges were within about 0.8 eV, as often high as low. MgO's was about 3 eV too low, and that of an oxide of Al and Ti 1.5 eV too high. So a change in the barrier for electrons between insulators was no better than predicting none. Where our DFT code holds a lanthanide's 4f shell in the core, it uses pslibrary's PAW files with an added f projector. That projector was set by agreement with VASP, so a repeat in VASP isn't wholly independent.", "caveats": ["The learned potential treated Sm as Y. DFT has Sm with its 4f shell in the core, so the edges leave out any 4f levels.", "By our own rule, a cell is partly crystallised if its cations' strongest Bragg peak is over half a perfect crystal's. Glassy ones have 0.15 to 0.4 of it, and some lie between.", "The hybrid's gaps of these glasses can miss those of real films by about 2 eV either way. Silica's is 9.9 eV against a measured 8.9 (Afanas'ev and Stesmans, 2000), and MgO's barriers on GaN are 2.3 eV for holes and 0.1 for electrons, against a measured 1.2 and 2.8 (Supardan and colleagues, 2019)."], "quench_ps": 13.8, "partly_crystallised": false, "gap_ev": {"r2scan": 2.909, "hse06": 3.778, "dielectric_dependent_pbe0": 4.135, "dielectric_dependent_pbe0_with_vibrations": 3.906}, "cations": {"Sc": {"anions_around": 5.432, "median_bond_angstrom": 2.121}, "Sm": {"anions_around": 7.0, "median_bond_angstrom": 2.427}}, "largest_force_left_ev_angstrom": 0.033, "structure_from_learned_potential": {"lattice_angstrom": [[11.325, 0.0, 0.0], [0.0, 11.325, 0.0], [0.0, 0.0, 11.325]], "sites_fractional": [["O", 0.419, 0.0344, 0.7796], ["Sm", 0.6732, 0.3163, 0.6707], ["O", 0.5224, 0.8727, 0.5261], ["Sm", 0.3152, 0.8248, 0.1407], ["O", 0.0379, 0.1303, 0.7642], ["O", 0.9499, 0.2895, 0.2063], ["Sc", 0.4148, 0.5116, 0.5528], ["Sc", 0.8199, 0.8165, 0.5029], ["Sc", 0.5922, 0.9133, 0.366], ["Sc", 0.5623, 0.6662, 0.2685], ["Sc", 0.8336, 0.9239, 0.2571], ["Sc", 0.6747, 0.5311, 0.485], ["Sc", 0.8938, 0.4165, 0.3157], ["N", 0.8282, 0.4225, 0.8271], ["O", 0.9801, 0.0314, 0.2953], ["O", 0.0671, 0.6605, 0.6031], ["Sc", 0.9413, 0.3678, 0.6073], ["N", 0.6699, 0.2977, 0.1301], ["O", 0.1649, 0.912, 0.7633], ["Sc", 0.0851, 0.0128, 0.148], ["O", 0.9519, 0.8795, 0.5989], ["O", 0.8511, 0.2282, 0.6622], ["Sc", 0.751, 0.5738, 0.7504], ["Sc", 0.2231, 0.3234, 0.5376], ["O", 0.1044, 0.4009, 0.6646], ["O", 0.4213, 0.8659, 0.9811], ["N", 0.7336, 0.5263, 0.3079], ["Sm", 0.746, 0.9976, 0.8922], ["O", 0.8839, 0.6736, 0.8193], ["Sc", 0.1839, 0.3127, 0.8128], ["Sc", 0.5573, 0.9808, 0.6701], ["Sc", 0.8343, 0.659, 0.2457], ["O", 0.2173, 0.9531, 0.2596], ["Sc", 0.5859, 0.1439, 0.1891], ["O", 0.6362, 0.3471, 0.4609], ["O", 0.7563, 0.9605, 0.4256], ["N", 0.4865, 0.5296, 0.169], ["O", 0.7253, 0.6905, 0.5824], ["Sc", 0.88, 0.7795, 0.979], ["Sm", 0.3259, 0.117, 0.2741], ["Sm", 0.3456, 0.778, 0.4506], ["N", 0.7798, 0.1939, 0.9322], ["Sc", 0.0946, 0.2976, 0.0917], ["Sc", 0.508, 0.2346, 0.4561], ["O", 0.927, 0.7817, 0.3666], ["Sm", 0.084, 0.8979, 0.4149], ["O", 0.0051, 0.1287, 0.0263], ["Sc", 0.0187, 0.7749, 0.7409], ["N", 0.5457, 0.816, 0.7674], ["N", 0.5419, 0.3248, 0.8518], ["Sc", 0.5651, 0.7431, 0.9315], ["N", 0.5718, 0.5195, 0.6594], ["O", 0.9701, 0.8512, 0.1335], ["Sc", 0.4861, 0.5021, 0.8189], ["N", 0.9959, 0.554, 0.2901], ["O", 0.2499, 0.2027, 0.6728], ["O", 0.7137, 0.8291, 0.9854], ["N", 0.3051, 0.4452, 0.8004], ["N", 0.5016, 0.6141, 0.4351], ["N", 0.7029, 0.7875, 0.2677], ["Sc", 0.692, 0.3633, 0.9507], ["N", 0.1844, 0.7233, 0.3485], ["N", 0.4351, 0.1217, 0.0982], ["O", 0.7393, 0.0479, 0.161], ["O", 0.9968, 0.3346, 0.4443], ["O", 0.3038, 0.2076, 0.9057], ["Sc", 0.1791, 0.0456, 0.6349], ["Sc", 0.0716, 0.6883, 0.1857], ["Sc", 0.3616, 0.04, 0.9582], ["Sc", 0.9048, 0.0506, 0.6516], ["N", 0.0535, 0.3688, 0.9309], ["O", 0.457, 0.2902, 0.2862], ["Sc", 0.069, 0.009, 0.8897], ["Sc", 0.5946, 0.4093, 0.2511], ["O", 0.0411, 0.0809, 0.523], ["Sc", 0.417, 0.2194, 0.7433], ["O", 0.2527, 0.3967, 0.0985], ["Sc", 0.0527, 0.1834, 0.3628], ["O", 0.2425, 0.4938, 0.4699], ["O", 0.5495, 0.1651, 0.624], ["O", 0.1565, 0.1733, 0.2027], ["Sc", 0.552, 0.7148, 0.6215], ["Sm", 0.3065, 0.5188, 0.2419], ["O", 0.9223, 0.6241, 0.0648], ["Sc", 0.2506, 0.5612, 0.9559], ["O", 0.203, 0.9651, 0.0146], ["N", 0.1283, 0.6436, 0.8448], ["Sm", 0.3377, 0.8066, 0.8001], ["O", 0.2245, 0.1999, 0.4192], ["O", 0.4005, 0.3328, 0.5584], ["O", 0.3493, 0.6757, 0.6359], ["O", 0.6389, 0.5755, 0.8972], ["Sc", 0.0943, 0.6007, 0.4374], ["O", 0.5191, 0.0772, 0.3495], ["O", 0.7316, 0.0061, 0.7026], ["O", 0.4005, 0.6469, 0.9009], ["Sc", 0.1912, 0.5654, 0.6966], ["Sc", 0.8321, 0.1886, 0.1041], ["Sc", 0.9683, 0.5325, 0.9094], ["N", 0.9247, 0.914, 0.8615], ["N", 0.2277, 0.6528, 0.1128], ["O", 0.2454, 0.9267, 0.5242], ["Sm", 0.4159, 0.3093, 0.0321], ["O", 0.8051, 0.4679, 0.5895], ["O", 0.4501, 0.8164, 0.2833], ["Sc", 0.9202, 0.2587, 0.8493]]}, "structure_after_r2scan": {"lattice_angstrom": [[11.324, 0.063, 0.234], [0.063, 11.232, 0.114], [0.234, 0.114, 11.38]], "sites_fractional": [["O", 0.4154, 0.0284, 0.7947], ["Sm", 0.6792, 0.2695, 0.6858], ["O", 0.5244, 0.8733, 0.541], ["Sm", 0.3257, 0.7982, 0.1534], ["O", 0.062, 0.1498, 0.7708], ["O", 0.9476, 0.2841, 0.2202], ["Sc", 0.4181, 0.4988, 0.5687], ["Sc", 0.8092, 0.8025, 0.4885], ["Sc", 0.5918, 0.9186, 0.3826], ["Sc", 0.5633, 0.6757, 0.293], ["Sc", 0.831, 0.932, 0.2522], ["Sc", 0.682, 0.5196, 0.491], ["Sc", 0.8965, 0.4192, 0.336], ["N", 0.8413, 0.4317, 0.7907], ["O", 0.9796, 0.0261, 0.2979], ["O", 0.0971, 0.6993, 0.5851], ["Sc", 0.9383, 0.3839, 0.6078], ["N", 0.6715, 0.3086, 0.1138], ["O", 0.1537, 0.9165, 0.7435], ["Sc", 0.086, 0.012, 0.1451], ["O", 0.9239, 0.8709, 0.5972], ["O", 0.8723, 0.2253, 0.66], ["Sc", 0.7453, 0.5834, 0.7545], ["Sc", 0.2126, 0.3299, 0.5298], ["O", 0.0968, 0.4061, 0.6698], ["O", 0.4242, 0.8556, 0.9858], ["N", 0.7239, 0.527, 0.303], ["Sm", 0.7252, 0.0138, 0.9139], ["O", 0.8819, 0.6855, 0.8161], ["Sc", 0.1836, 0.3098, 0.8054], ["Sc", 0.551, 0.9756, 0.683], ["Sc", 0.831, 0.6551, 0.2374], ["O", 0.2057, 0.9332, 0.2477], ["Sc", 0.5847, 0.1527, 0.195], ["O", 0.6641, 0.3329, 0.4864], ["O", 0.7587, 0.9634, 0.4274], ["N", 0.4745, 0.5678, 0.1819], ["O", 0.7228, 0.6819, 0.5885], ["Sc", 0.8755, 0.7892, 0.9711], ["Sm", 0.3236, 0.0761, 0.3049], ["Sm", 0.3307, 0.7592, 0.4655], ["N", 0.7917, 0.209, 0.926], ["Sc", 0.0939, 0.2952, 0.0957], ["Sc", 0.5223, 0.2408, 0.4529], ["O", 0.9355, 0.7591, 0.3658], ["Sm", 0.0729, 0.8918, 0.4251], ["O", 0.0108, 0.1367, 0.0285], ["Sc", 0.0196, 0.7826, 0.7289], ["N", 0.5493, 0.8072, 0.7758], ["N", 0.5409, 0.3106, 0.8609], ["Sc", 0.5605, 0.7323, 0.9389], ["N", 0.5813, 0.5052, 0.6648], ["O", 0.959, 0.8603, 0.1251], ["Sc", 0.4847, 0.4889, 0.8194], ["N", 0.9973, 0.547, 0.2752], ["O", 0.2604, 0.2098, 0.6633], ["O", 0.7074, 0.8221, 0.9926], ["N", 0.3181, 0.4315, 0.7609], ["N", 0.5061, 0.6151, 0.4556], ["N", 0.7097, 0.7908, 0.2877], ["Sc", 0.6939, 0.3696, 0.9413], ["N", 0.1911, 0.7034, 0.3321], ["N", 0.4413, 0.104, 0.1079], ["O", 0.7431, 0.058, 0.1527], ["O", 0.0264, 0.3364, 0.4499], ["O", 0.2983, 0.2046, 0.9138], ["Sc", 0.1829, 0.0588, 0.6175], ["Sc", 0.0635, 0.6912, 0.1772], ["Sc", 0.3591, 0.0307, 0.9691], ["Sc", 0.8967, 0.0386, 0.6671], ["N", 0.0599, 0.3815, 0.9336], ["O", 0.4821, 0.2965, 0.2727], ["Sc", 0.0689, 0.0163, 0.8838], ["Sc", 0.5943, 0.4307, 0.225], ["O", 0.0325, 0.0693, 0.531], ["Sc", 0.4098, 0.2144, 0.7568], ["O", 0.2495, 0.3972, 0.0957], ["Sc", 0.0502, 0.1808, 0.3654], ["O", 0.2328, 0.5131, 0.4914], ["O", 0.5246, 0.162, 0.6206], ["O", 0.1645, 0.1673, 0.2074], ["Sc", 0.5468, 0.7099, 0.6262], ["Sm", 0.2909, 0.5167, 0.2515], ["O", 0.9185, 0.6324, 0.0563], ["Sc", 0.2366, 0.5446, 0.9589], ["O", 0.197, 0.955, 0.9995], ["N", 0.1286, 0.6461, 0.8347], ["Sm", 0.3193, 0.7972, 0.8194], ["O", 0.2145, 0.1849, 0.4315], ["O", 0.3915, 0.343, 0.5011], ["O", 0.3537, 0.6724, 0.6534], ["O", 0.6396, 0.559, 0.9026], ["Sc", 0.0743, 0.6047, 0.4312], ["O", 0.5275, 0.0833, 0.3563], ["O", 0.7121, 0.0467, 0.7186], ["O", 0.3952, 0.6252, 0.91], ["Sc", 0.1938, 0.5669, 0.6829], ["Sc", 0.8344, 0.2044, 0.1024], ["Sc", 0.9721, 0.5439, 0.8989], ["N", 0.9124, 0.9383, 0.848], ["N", 0.2136, 0.6455, 0.0984], ["O", 0.2568, 0.9463, 0.495], ["Sm", 0.4164, 0.2961, 0.0436], ["O", 0.8644, 0.5018, 0.5056], ["O", 0.4514, 0.8291, 0.306], ["Sc", 0.9339, 0.2693, 0.8407]]}, "run_times": ["r²SCAN and HSE06 on the channel's crystal in our DFT code (8 atoms): 8 s on 16 vCPUs (Intel Xeon).", "melt, quench and vibrations of the glass with PET-MAD, 6 runs (106 atoms): 2,243 to 2,583 s each on 4 vCPUs (AMD EPYC).", "r²SCAN relaxation of the glass in our DFT code, 6 runs (106 atoms): 162 to 880 s each on 16 vCPUs (AMD EPYC, Intel Xeon).", "levels of the glass in our DFT code, once with HSE06 and twice with dielectric-dependent PBE0, 6 runs (106 atoms): 302 to 674 s each on 16 vCPUs (AMD EPYC, Intel Xeon).", "melt and quench of the insulator on the channel with PET-MAD, 10 runs (282 atoms): 1,189 to 2,084 s each on 16 vCPUs (AMD EPYC).", "r²SCAN relaxation of the stack in our DFT code, 10 runs (378 atoms): 289 to 754 s each on 16 vCPUs (AMD EPYC, Intel Xeon)."]}